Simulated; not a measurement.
{"formula": "HgGa2S4", "space_group": "I-4", "property": "Raman spectrum", "method": {"name": "harmonic modes at Γ, from force constants, Born charges and Raman tensors by perturbation theory in r²SCAN, with Placzek's formula for a powder's areas at 532 nm and 300 K, off resonance", "program": "The DFT code, with our own scripts for the modes, their symmetries and their areas", "known_error": "In our tests on 40 insulators, half of 110 measured Raman lines were met within 1.4%, and nine in ten within 7%; the line of largest area was the one that is measured strongest in 8 of 10 crystals (whose spectra we took from memory), and no efficiency was set against a measured one."}, "notes": ["Strongest means of largest area. Widths aren't calculated, and a narrow line may stand taller.", "Only a few kinds of bond are examined in naming a mode's motion, so it may also stretch others.", "Stability away from Γ wasn't calculated.", "The values leave out spin–orbit coupling.", "The remaining notes are on the crystal's structure and ground state.", "The gap in r²SCAN is typically 20 to 30% too narrow, by our tests."], "caution": "Some of these results are doubtful; see the notes after them.", "structure": {"cell": {"a": 5.588, "c": 10.26}, "sites": [["Hg", "2a", 0, 0, 0], ["Ga", "2b", 0, 0, 0.5], ["Ga", "2c", 0, 0.5, 0.25], ["S", "8g", 0.2306, 0.2269, 0.6365]], "relaxed_in": "r²SCAN", "starting_structure": "a measured one from the Crystallography Open Database"}, "values": {"lines_allowed_by_symmetry": 13, "strongest_line_cm-1": 216, "strongest_line_percent_of_area": 49, "strongest_line_efficiency_1e-9_per_cm_per_sr": 1700, "total_efficiency_1e-9_per_cm_per_sr": 3400, "lines": [{"frequency_cm-1": 54, "symmetry": "B", "area_percent_of_strongest": 34, "kinetic_energy_and_motion": "Hg 51%, Ga 34%, S 15%"}, {"frequency_cm-1": 59, "symmetry": "E", "area_percent_of_strongest": 39, "kinetic_energy_and_motion": "Hg 48%, S 27%, Ga 25%"}, {"frequency_cm-1": 132, "symmetry": "E", "area_percent_of_strongest": 13, "kinetic_energy_and_motion": "Ga 70%, S 28%"}, {"frequency_cm-1": 158, "symmetry": "B", "area_percent_of_strongest": 4, "kinetic_energy_and_motion": "Ga 61%, S 38%"}, {"frequency_cm-1": 216, "symmetry": "A", "area_percent_of_strongest": 100, "kinetic_energy_and_motion": "S 100%"}, {"frequency_cm-1": 223, "symmetry": "E", "area_percent_of_strongest": 7, "kinetic_energy_and_motion": "S 79%"}, {"frequency_cm-1": 235, "symmetry": "B", "area_percent_of_strongest": "<1", "kinetic_energy_and_motion": "S 58%, Ga 37%"}, {"frequency_cm-1": 300, "symmetry": "A", "area_percent_of_strongest": 1, "kinetic_energy_and_motion": "S 100%"}, {"frequency_cm-1": 310, "symmetry": "E", "area_percent_of_strongest": "<1", "kinetic_energy_and_motion": "S 58%, Ga 42%; stretches Ga–S"}, {"frequency_cm-1": 312, "symmetry": "B", "area_percent_of_strongest": "<1", "kinetic_energy_and_motion": "S 82%, Ga 18%; stretches Ga–S"}, {"frequency_cm-1": 354, "symmetry": "A", "area_percent_of_strongest": 1, "kinetic_energy_and_motion": "S 100%; stretches Ga–S"}, {"frequency_cm-1": 356, "symmetry": "E", "area_percent_of_strongest": 2, "kinetic_energy_and_motion": "S 80%, Ga 20%; stretches Ga–S"}, {"frequency_cm-1": 363, "symmetry": "B", "area_percent_of_strongest": "<1", "kinetic_energy_and_motion": "S 80%, Ga 20%; stretches Ga–S"}], "optical_modes_by_where_symmetry_allows_them": {"Raman": "3A", "Raman and infrared": "5B + 5E"}, "mean_electronic_permittivity": 6.06}, "ground_state": {"method": "r²SCAN", "program": "dft", "energy_above_hull_meV_per_atom": 0, "magnetic_order": "none"}, "notes_on_the_results": {"notes": ["In the vibration at 216 cm⁻¹, with the largest move of an atom taken as 0.1 Å, the first-order changes of length include +0.03 to +0.04 Å for Ga–S (2.29 Å long) and +0.04 Å for Hg–S (2.56 Å long).", "For the three strongest lines, the sites with at least 15% of the kinetic energy are: S (100%) in the A line at 216 cm⁻¹; Hg (48%), S (27%) and Ga2 (21%) in the E line at 59 cm⁻¹; Hg (51%), Ga1 (28%) and S (15%) in the B line at 54 cm⁻¹. An element's sites are numbered in the structure's order.", "With a least direct gap of only 2.05 eV in r²SCAN, the Raman strengths are rough, and in our test a gap of 1.2 eV gave ZnO the wrong strongest line. They grow fast as a gap narrows, so any error in the gap shows in them, and a laser of 2.33 eV that is near the real gap, or above it, gives other strengths, by resonance.", "Polar modes are given at their transverse frequencies, with only the Raman area that is scattered within about 15 cm⁻¹ of those. Their longitudinal and oblique waves scatter at other frequencies, up to 387 cm⁻¹, and are left out of the lines, the total and the shares.", "The remaining notes are on the crystal's structure and ground state.", "Learned potentials relaxed some other structures of this formula and put them higher, and DFT didn't calculate them, so one may still be lower."]}, "run_times": {"this_property": ["r²SCAN DFPT Γ-point phonons, permittivity and Born charges with their ground state (7 atoms, 5×5×5 k-mesh, further k-points of its own for the field's response): 44 s on 4 vCPUs (AMD EPYC 9R45).", "r²SCAN DFPT Raman tensors and χ⁽²⁾ with their ground state (7 atoms, 4×4×4 k-mesh, 7×7×7 k-mesh for the density and further k-points of its own for the field's response): 8 s on one H100 GPU.", "Together these used 2.9 vCPU-minutes and 8 s of an H100."]}}